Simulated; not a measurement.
{"formula": "ZnC4N2S4O8F12", "space_group": "P2_1/c", "property": "electric field gradients and quadrupole couplings", "method": {"name": "r²SCAN+rVV10", "program": "dft", "known_error": "In our tests on 74 crystals, 83 quadrupole couplings of various elements lay typically 10% from the measured ones, and within 25% four times in five, though small ones can be far off."}, "notes": ["The gradients are for atoms at rest. Vzz is the tensor's principal value of largest size. A coupling is the size of eQVzz/h, for the isotope's tabulated quadrupole moment Q (Stone, IAEA, INDC(NDS)-0833, 2021). A site's number counts its element's sites in the structure's order.", "The remaining notes are on the crystal's structure and ground state.", "The gap in r²SCAN+rVV10 is typically 20 to 30% too narrow, by our tests."], "caution": "Some of these results are doubtful; see the notes after them.", "values": {"sites": {"Zn": {"Vzz_1e21_V_per_m2": -2.79, "asymmetry": 0.11, "isotope": "67Zn", "quadrupole_coupling_size_MHz": 8.22, "highest_NQR_line_MHz": 2.46}, "C1": {"Vzz_1e21_V_per_m2": -2.76, "asymmetry": 0.03}, "C2": {"Vzz_1e21_V_per_m2": -2.93, "asymmetry": 0.07}, "N": {"Vzz_1e21_V_per_m2": 8.99, "asymmetry": 0.3, "Vzz_axis": "at 24° to its shortest bond (to S)", "isotope": "14N", "quadrupole_coupling_size_MHz": 4.44, "highest_NQR_line_MHz": 3.67}, "S1": {"Vzz_1e21_V_per_m2": 2.57, "asymmetry": 0.91, "isotope": "33S", "quadrupole_coupling_size_MHz": 4.31, "highest_NQR_line_MHz": 2.43}, "S2": {"Vzz_1e21_V_per_m2": 4.5, "asymmetry": 0.51, "isotope": "33S", "quadrupole_coupling_size_MHz": 7.55, "highest_NQR_line_MHz": 3.93}, "O1": {"Vzz_1e21_V_per_m2": 13.1, "asymmetry": 0.14, "isotope": "17O", "quadrupole_coupling_size_MHz": 8.08, "highest_NQR_line_MHz": 2.42}, "O2": {"Vzz_1e21_V_per_m2": 12.9, "asymmetry": 0.3, "isotope": "17O", "quadrupole_coupling_size_MHz": 8.0, "highest_NQR_line_MHz": 2.36}, "O3": {"Vzz_1e21_V_per_m2": 13.0, "asymmetry": 0.38, "isotope": "17O", "quadrupole_coupling_size_MHz": 8.04, "highest_NQR_line_MHz": 2.35}, "O4": {"Vzz_1e21_V_per_m2": 11.1, "asymmetry": 0.15, "isotope": "17O", "quadrupole_coupling_size_MHz": 6.86, "highest_NQR_line_MHz": 2.05}, "F1": {"Vzz_1e21_V_per_m2": 27.7, "asymmetry": 0.04}, "F2": {"Vzz_1e21_V_per_m2": 27.7, "asymmetry": 0.05}, "F3": {"Vzz_1e21_V_per_m2": 27.8, "asymmetry": 0.04}, "F4": {"Vzz_1e21_V_per_m2": 27.6, "asymmetry": 0.04}, "F5": {"Vzz_1e21_V_per_m2": 27.4, "asymmetry": 0.05}, "F6": {"Vzz_1e21_V_per_m2": 27.9, "asymmetry": 0.03}}}, "structure": {"cell": {"a": 11.306, "b": 5.009, "c": 15.969, "beta": 122.28}, "sites": [["Zn", "2a", 0, 0, 0], ["C", "4e", 0.1792, 0.0479, 0.7772], ["C", "4e", 0.3976, 0.0951, 0.5561], ["N", "4e", 0.2795, 0.0868, 0.6619], ["S", "4e", 0.14, 0.4973, 0.1494], ["S", "4e", 0.3096, 0.1989, 0.1033], ["O", "4e", 0.0182, 0.1706, 0.5862], ["O", "4e", 0.1128, 0.7176, 0.6326], ["O", "4e", 0.1817, 0.11, 0.0121], ["O", "4e", 0.4078, 0.0014, 0.1656], ["F", "4e", 0.0693, -0.0273, 0.7805], ["F", "4e", 0.2065, 0.1966, 0.3017], ["F", "4e", 0.2888, 0.6, 0.3386], ["F", "4e", 0.312, 0.595, 0.9967], ["F", "4e", 0.4306, 0.2438, 0.005], ["F", "4e", 0.5126, 0.511, 0.1306]], "relaxed_in": "r²SCAN+rVV10", "starting_structure": "a measured one from the Crystallography Open Database"}, "ground_state": {"method": "r²SCAN+rVV10", "program": "dft", "energy_above_hull_meV_per_atom": 233, "magnetic_order": "none"}, "notes_on_the_results": {"notes": ["By Löwdin's projections, N's p orbital along the axis of Vzz holds 1.17 electrons, and the two across it 1.61 each on average. These counts move charge from anions to cations, so they compare only between sites with like neighbours, and to about 0.03 electron. In our tests such counts followed large changes of a gradient, but not always those of about 10%.", "Where the asymmetry is near 1, Vzz's sign and axis say little.", "The remaining notes are on the crystal's structure and ground state.", "The crystal's relaxation moved far from the starting structure.", "Its volume ends 8% smaller than in the measured structure from which it began. The calculation leaves out thermal and zero-point expansion."]}, "run_times": {"this_property": ["r²SCAN+rVV10 single point with electric field gradients (62 atoms, 60 k-points): 34 s on 16 vCPUs (AMD EPYC).", "r²SCAN+rVV10 single point (62 atoms, 60 k-points): 64 s on 16 vCPUs (AMD EPYC).", "Together these used 26 vCPU-minutes."]}}